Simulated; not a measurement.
{"formula": "SrHo2S4", "space_group": "Pnma", "property": "lattice thermal conductivity", "of": {"temperature_K": 300}, "method": {"name": "the phonons' Boltzmann equation with three-phonon, four-phonon and isotope scattering, and wave-like tunnelling between branches, on forces from r²SCAN", "program": "Our DFT code, phono3py 4.13 and FourPhonon 1.3, with our own scripts for the force constants", "known_error": "In our test of r²SCAN near 300 K on 44 crystals that are bonded in three dimensions, it lay typically 13% above single crystals' measured values and 50% above polycrystals', and one in ten was off by a factor of 2."}, "notes": ["The crystal is taken as perfectly ordered, and any mixing of its elements on one kind of site, as in a solid solution, would usually lower the conductivity, and greatly if their masses differ widely.", "The conductivity is a mean over directions, for the perfect lattice as it is at 0 K, whether or not that survives to this temperature.", "The force constants were fitted to the forces in 50 randomly displaced supercells, with Born charges found by perturbation theory in our DFT code with r²SCAN.", "The strongest bonds set the cubic forces' share, which says little of a loosely held atom.", "The carriers' medians are weighted by the heat that each mode carries, and that of the free path needn't be the product of the other two. These medians follow whichever modes still carry the heat, so more scattering can raise them.", "The carriers' speed along a direction is only its part that way, and the figures that name no direction are of the mean.", "Branches are counted from the lowest at each wavevector.", "The phonons' mesh has 195 wavevectors, and a listed mode's share of the heat is that of all its equivalent wavevectors together. The modes nearest Γ also stand for the longer waves that the mesh misses, so their shares, and those of the lowest frequencies, depend on the mesh.", "Tunnelling between branches is in the conductivity, and is left out of the shares of the heat and of the medians.", "The 4f levels of Ho, which scatter phonons and hold heat in a real crystal, are left out.", "An element's sites are numbered in the order in which the structure lists them.", "Wavevectors q are in the reciprocal axes of the conventional cell.", "Our tests of these vibrations against measurement had no crystal with a partly filled 4f shell in the core.", "The remaining notes are on the crystal's structure and ground state.", "Ho is calculated as trivalent, with its 4f electrons held in the core, so their moment and levels are left out. Its PAW file is pslibrary's, regenerated with an added f projector that was set by agreement with VASP.", "The gap in r²SCAN is usually too narrow, but the 4f levels that are left out, above all Pr's and Tb's, can really lie inside a wide gap, and make the real one narrower still."], "values": {"conductivity_W_per_m_K": 2.5, "conductivity_by_axis_W_per_m_K": {"a": 1.5, "b": 3.9, "c": 2.0}, "isotopically_pure_conductivity_W_per_m_K": 2.5, "conductivity_in_100_nm_grains_W_per_m_K": 1.7, "conductivity_by_axis_within_one_100_nm_grain_W_per_m_K": {"a": 1.0, "b": 2.8, "c": 1.3}, "frequency_below_which_heat_is_carried_in_100_nm_grains_cm-1": {"50%": 53, "90%": 118}, "percent_of_heat_by_the_lowest_three_branches_in_100_nm_grains": 40, "lattice_thermal_diffusivity_mm2_per_s": 1.6, "isochoric_heat_capacity_MJ_per_m3_K": 1.59, "heat_carriers": {"median_free_path_nm": 37, "median_speed_km_per_s": 2.2, "median_lifetime_ps": 11, "percent_of_heat_capacity_that_carries_half_the_heat": 0.63}, "heat_carriers_along_the_best_direction": {"median_speed_km_per_s": 1.6, "median_lifetime_ps": 9.2, "percent_of_heat_capacity_that_carries_half_the_heat": 0.83}, "heat_carriers_along_the_worst_direction": {"median_speed_km_per_s": 1.6, "median_lifetime_ps": 17, "percent_of_heat_capacity_that_carries_half_the_heat": 0.31}, "frequency_below_which_heat_is_carried_cm-1": {"50%": 42, "90%": 104}, "percent_of_heat_by_frequency_cm-1": {"0 to 40": 48, "40 to 60": 20, "60 to 80": 15, "80 to 100": 6, "100 to 120": 5, "120 to 140": 2, "over 140": 5}, "percent_of_heat_by_branch": {"1": 16, "2": 22, "3": 14, "4": 7, "5": 6, "6": 4, "7 to 84": 31}, "modes_that_carry_the_most_heat": [{"branch": 3, "at": "q = (0, 1/13, 0)", "equivalent_wavevectors": 2, "frequency_cm-1": 32, "speed_km_per_s": 4.9, "lifetime_ps": 59, "percent_of_heat": 6.7}, {"branch": 2, "at": "q = (1/5, 1/13, 1/3)", "equivalent_wavevectors": 8, "frequency_cm-1": 30, "speed_km_per_s": 2.5, "lifetime_ps": 38, "percent_of_heat": 3.8}, {"branch": 2, "at": "q = (0, 1/13, 1/3)", "equivalent_wavevectors": 4, "frequency_cm-1": 27, "speed_km_per_s": 2.5, "lifetime_ps": 59, "percent_of_heat": 3.5}, {"branch": 4, "at": "q = (0, 0, 1/3)", "equivalent_wavevectors": 2, "frequency_cm-1": 38, "speed_km_per_s": 4.4, "lifetime_ps": 26, "percent_of_heat": 3.1}, {"branch": 3, "at": "q = (1/5, 1/13, 0)", "equivalent_wavevectors": 4, "frequency_cm-1": 39, "speed_km_per_s": 4.3, "lifetime_ps": 20, "percent_of_heat": 2.9}, {"branch": 6, "at": "q = (1/5, 1/13, 1/3)", "equivalent_wavevectors": 8, "frequency_cm-1": 52, "speed_km_per_s": 3.7, "lifetime_ps": 11, "percent_of_heat": 2.4}, {"branch": 5, "at": "q = (1/5, 0, 1/3)", "equivalent_wavevectors": 4, "frequency_cm-1": 43, "speed_km_per_s": 4.0, "lifetime_ps": 14, "percent_of_heat": 2.2}, {"branch": 5, "at": "q = (0, 1/13, 1/3)", "equivalent_wavevectors": 4, "frequency_cm-1": 49, "speed_km_per_s": 4.4, "lifetime_ps": 11, "percent_of_heat": 2.1}], "heat_capacity_weighted_anharmonic_linewidth_percent_of_frequency": 2.1, "cubic_forces_at_classical_thermal_displacements_percent_of_harmonic": 18, "four_phonon_percent_of_heat_carrying_phonons_scattering": 7, "tunnelling_percent_of_conductivity": 7}, "structure": {"cell": {"a": 11.998, "b": 3.967, "c": 14.274}, "sites": [["Sr", "4c", 0.2417, 0.25, 0.1624], ["Ho", "4c", 0.066, 0.25, 0.3896], ["Ho", "4c", 0.0817, 0.25, 0.8996], ["S", "4c", 0.0864, 0.25, 0.5777], ["S", "4c", 0.2936, 0.25, 0.8275], ["S", "4c", 0.3715, 0.25, 0.5275], ["S", "4c", 0.4757, 0.25, 0.2841]], "relaxed_in": "r²SCAN", "starting_structure": "a calculated one from the Materials Project"}, "ground_state": {"method": "r²SCAN", "program": "our DFT code", "energy_above_hull_meV_per_atom": 0, "magnetic_order_without_4f_moments": "none"}, "notes_on_the_results": {"notes": ["The conductivity would be 8% higher without four-phonon scattering, and 1% lower in the relaxation-time approximation.", "Our own correction for the longest sound waves, which phono3py's mesh samples poorly, gives 16% of the conductivity.", "The grains' walls are taken to scatter every phonon. The conductivity in grains includes 0.18 W/(m K) of tunnelling, which was calculated again with the walls' scattering added to the modes' widths. The values by axis within one grain include tunnelling.", "Tunnelling isn't calculated again for the mean values without four-phonon scattering and with one isotope of each element, but is held at 0.18 W/(m K).", "By the fitted force constants, the lowest optical mode at Γ is 42 cm⁻¹, moving the atoms mostly along a, with 69% of its kinetic energy on Ho (43% on Ho1 and 26% on Ho2), 20% on S and 11% on Sr; and the lowest mode of the waves that double the cell, at q = (0, 0, 1/2), is 26 cm⁻¹, moving the atoms mostly along a, with 62% of its kinetic energy on Ho (33% on Ho1 and 29% on Ho2), 22% on S and 15% on Sr. Under 40 cm⁻¹ the fit can be off by tens of cm⁻¹, and can hide a weak instability. A mode can be low because its atoms are heavy, so these shares needn't show which atom is held most loosely.", "A separate calculation of its harmonic spectrum, by frozen waves, found no imaginary mode at its own wavevectors."]}, "run_times": {"this_property": ["Drawing of randomly displaced supercells: 2 s on 4 vCPUs (AMD EPYC).", "Our DFT code, r²SCAN single point, 54 runs: from 19 s (112 atoms, 2 k-points) to 1.7 min (140 atoms, 2×2×2 k-mesh) on 16 vCPUs (AMD EPYC), summing to 32 min.", "Our DFT code, r²SCAN DFPT permittivity and Born charges with their ground state (28 atoms, 24 k-points, 160-point k-mesh for the field's response in a reduced basis): 5.4 min on 16 vCPUs (AMD EPYC).", "phono3py and FourPhonon, phonon Boltzmann transport with three-phonon scattering and randomly sampled four-phonon processes, after a fit of force constants to given forces (28 atoms, 195 three-phonon q-points): 6.3 min on 16 vCPUs (AMD EPYC).", "Together these used 12 vCPU-hours."]}}